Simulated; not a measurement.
{"formula": "Y4Ti3GeO14", "space_group": "R-3m", "property": "point defect", "of": {"defect": "Al on Ti's site"}, "method": {"name": "HSE06 supercell at one k-point, with the atoms held where r²SCAN left them after a search in PBEsol, and corrected for its size", "program": "VASP 6.6.1, with our DFT code for the band gap and the permittivities, and pydefect 0.10.1 for the correction"}, "notes": ["Charges from +3 to −1 were calculated, in a supercell of 88 atoms whose images lie 10.1 Å apart. There, at one mean-value k-point, away from Γ, VASP relaxed 14 defect structures with PBEsol, and then, with r²SCAN, the best at each charge that the defect held. A relaxation stops, often at its first step in the second functional, once it is predicted to gain under 4 meV more in the first or 8 meV in the second, and that gain is counted. One that runs out of steps may have up to 50 meV left. The size correction (after Kumagai and Oba) uses a static permittivity of 42 to 103 by axis.", "This Al has no valence electron left to give once the defect's charge is −1, so at +1 the further holes are on the host's atoms. Only the nearest neighbours are listed, so longer bonds may be left out.", "In such a compound of Ti, HSE06's gap may be too wide as well as too narrow, and the levels' depths err with it.", "The remaining notes are on the crystal's structure and ground state.", "In a wide-gap oxide of Ti, V, Nb, Ta, Mo or W, the gap in r²SCAN is typically 0 to 15% below the measured edge of absorption, by our tests."], "caution": "Some of these results are doubtful; see the notes after them.", "structure": {"cell": {"a": 7.116, "c": 17.373}, "sites": [["Y", "3a", 0, 0, 0], ["Y", "9d", 0.5, 0, 0.5], ["Ti", "9e", 0.5, 0, 0], ["Ge", "3b", 0, 0, 0.5], ["O", "6c", 0, 0, 0.1255], ["O", "18h", 0.132, 0.868, 0.4435], ["O", "18h", 0.1362, 0.8638, 0.6949]], "relaxed_in": "r²SCAN", "starting_structure": "a guess, made by putting other elements into another crystal's structure, and relaxing or resizing it with learned potentials"}, "values": {"host_band_gap_eV": 4.49, "stable_charges": null, "transition_levels": [{"charges": "+2/+1", "above_valence_band_eV": null, "below_conduction_band_eV": null}, {"charges": "+1/-1", "above_valence_band_eV": null, "below_conduction_band_eV": null}]}, "ground_state": {"method": "r²SCAN", "program": "our DFT code", "energy_above_hull_meV_per_atom": 6, "magnetic_order": "none"}, "notes_on_the_results": {"notes": ["VASP then ran HSE06 on four of the defect's structures and on the perfect cell, with the atoms held. Those are the states that were stable in r²SCAN or might become so, and the hybrid hasn't tested any other charge. The valence-band top is the perfect cell's highest level, moved by r²SCAN's step from its k-point to the true top, and the gap of 4.5 eV is HSE06's by our DFT code.", "The study in r²SCAN has these doubts. At a charge of +1, but for the move of the valence-band top to HSE06's, holes are bound hardly more deeply than in the perfect crystal, if at all, and may lie on the host. So that charge isn't counted. Whether a charge more positive than −1 is stable isn't known, since that turns on an energy that this method can't give. The hybrid ran only on its structures, so a level beside a charge of +1 isn't settled here either.", "As the Fermi level rises through the gap, the defect's charge seems to go from +2 to +1, then −1. (+2/+1) isn't settled, and came out 0.70 eV above the valence-band top and 3.79 eV below the conduction-band bottom. (+1/−1) isn't settled, and came out 0.97 eV above the valence-band top and 3.52 eV below the conduction-band bottom. It takes more than one electron at once (negative U), and there the charge 0 lies 0.39 eV higher.", "Counting from the valence-band top, the study from r²SCAN's energies, in the same gap, has (+2/+1) at 0.79 eV; (+1/−1) at 0.83 eV. Not all of that study's levels are settled.", "At a charge of −1, it has 6 O at 1.92 Å, where Ti had 6 O at 1.96 Å. At a charge of +1, it has 6 O at 1.80 to 1.94 Å, where Ti had 6 O at 1.96 Å, and one O atom has moved 0.8 Å off its site, and two O have formed a bond of 1.54 Å. At a charge of +2, with one unpaired electron and 74% of the atoms' spin on two O, it has 6 O at 1.76 to 2.03 Å, where Ti had 6 O at 1.96 Å, and lies 0.3 Å off the site, and one O atom has moved 0.9 Å off its site, and two O have formed a bond of 1.41 Å.", "At a charge of +2, HSE06 leaves a force of 1.5 eV/Å, net of any in the perfect cell, on an atom, so that state might gain up to some tenths of an eV by relaxing."], "on_the_method": {"known_error": "Only two deep acceptors' levels were checked, which were 0.06 and 0.13 eV deeper than measured."}}, "run_times": {"this_property": ["Our DFT code, r²SCAN single point (22 atoms, 50 k-points): 5 s on 4 vCPUs (AMD EPYC).", "Our DFT code, HSE06 single point with band energies (22 atoms, 3×3×3 k-mesh, bands at 2 k-points): 47 s on 16 vCPUs (AMD EPYC).", "Our DFT code, r²SCAN single point with band energies (22 atoms, 4×4×4 k-mesh, bands at 4 k-points): 7 s on 4 vCPUs (AMD EPYC).", "Our DFT code, r²SCAN DFPT Γ-point phonons, permittivity and Born charges with their ground state (22 atoms, 50 k-points, further k-points of its own for the field's response): 40 s on 16 vCPUs (AMD EPYC).", "pydefect, finite-size charge corrections, 24 runs: 2 to 5 s each on 4 vCPUs, summing to 57 s.", "Its runs, timed or not, include those on the perfect crystal, and the semilocal search for the defect's structures."]}}